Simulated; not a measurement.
{"formula": "AgCuCrF6", "space_group": "C2/c", "property": "magnetic ordering temperature, exchange couplings and magnons", "method": {"name": "r²SCAN+U (U = 3 eV on Cu and 1 eV on Cr) fit to collinear orders' energies, with a classical Monte Carlo", "program": "The DFT code and UppASD 6.0.2", "known_error": "On oxides and fluorides with a U it was mostly too low, and came within a quarter of the measured ordering temperature for 7 of 9 in our first test but only 1 of 11 in a second, where it gave 0.1 to 2 times the measured one, and it was far too high for a ferromagnetic iodide."}, "notes": ["The couplings are from the energies of collinear orders, with the relaxed crystal held. 12 runs were made, in cells of up to 72 atoms. The k-meshes have 12 to 24 points.", "The Curie–Weiss temperature is much rougher than an ordering temperature, and can have the wrong sign where couplings compete.", "With a U the couplings and magnons may still be too strong. Classical spins order too low, which can hide that in the temperature.", "The remaining notes are on the crystal's structure and ground state.", "In our tests on five chlorides and bromides, the gap in r²SCAN with a U was up to 1.5 eV too narrow. We have tested no fluoride, whose gap may be several eV too narrow.", "r²SCAN+U can choose the wrong magnetic order, or give one to a crystal that really has none.", "Where Cu is beyond divalent, the gap and the moments can be false: r²SCAN with a U gave both to LaCuO₃, whose films are paramagnetic metals (Wang et al., arXiv:2504.07369, 2025).", "With a U, an order of the d orbitals can distort a crystal far more than it really does."], "caution": "Some of these results are doubtful; see the notes after them.", "values": {"neel_temperature_K": null}, "structure": {"cell": {"a": 5.166, "b": 9.226, "c": 10.294, "beta": 90.63}, "sites": [["Ag", "4a", 0, 0, 0], ["Cu", "4e", 0, 0.3299, 0.25], ["Cr", "4e", 0, 0.6645, 0.25], ["F", "8f", 0.1407, 0.4881, 0.6494], ["F", "8f", 0.185, 0.1868, 0.6528], ["F", "8f", 0.2, 0.1777, 0.1407]], "relaxed_in": "r²SCAN+U (U = 3 eV on Cu and 1 eV on Cr)", "starting_structure": "a calculated one from the Alexandria database"}, "ground_state": {"method": "r²SCAN+U", "program": "dft", "energy_above_hull_meV_per_atom": 32, "magnetic_order": "antiferromagnetic"}, "notes_on_the_results": {"notes": ["Without a U, this fit gave KCuF₃ five times its measured temperature, so with spins on Cu none of the figures below is given as a value.", "They are fitted to E = −Σ J e·e over pairs of unit vectors, so a positive J favours parallel spins. There are 7 couplings, out to 5.3 Å, which take in those of longer bonds. Of the couplings, 2 are too small to tell from none, and taken as none. The fit misses the energies by 0.03 meV per spin, where those energies span 12 meV per spin. The spins are Cu 1.0 and Cr 3.0 μB, by the orders' net moments.", "The chief couplings in meV, each with the first atom's number of such neighbours and how their spins lie: Cu–Cr +1.4 (2 at 3.00 Å, parallel), −8.6 (1 at 3.09 Å, opposed), −0.04 (2 at 5.15 Å, opposed); Cu–Cu −0.07 (2 at 5.17 Å, parallel); Cr–Cr +0.03 (4 at 5.29 Å, opposed).", "All of one atom's couplings add up to: Cu +11.4, Cr +11.4 meV. In such a sum each counts as positive where it favours this order. In the model, parallel spins lie 8.6 meV per spin above this order, with the structure held.", "In the model this order is stable against every small turn, so no spiral, canting or other order lies lower.", "In a classical Monte Carlo (UppASD) it orders at 11 K, against 44 K in mean field. In one direction its order has next to no stiffness, since its layers or chains are hardly coupled or since couplings cancel, and a lone layer or chain of such spins never quite orders. So the Monte Carlo's figure is only an estimate: the temperature at which the order spreads across the finite sample that was simulated, or across one of its layers. Whether and where the real crystal orders would depend on its anisotropy and on quantum fluctuations, which are left out. The Curie–Weiss temperature is −13 K.", "Magnons, by UppASD's linear spin-wave theory without anisotropy: their band is 20 meV wide, and long waves travel at 2.2 km/s in the fastest direction and 0.46 in the slowest.", "With the same couplings, quantum spins that all had one S would have mean-field and Curie–Weiss temperatures (S + 1)/S times as large as these classical ones. But the model's moments differ in size, and if the real spins do too, no such factor holds.", "The remaining notes are on the crystal's structure and ground state.", "The crystal's relaxation began in space group P-31c with 18 atoms in the primitive cell, and didn't keep that symmetry."]}, "run_times": {"this_property": ["r²SCAN+U single point, 12 runs (spin-polarised): from 21 s (36 atoms, 24 k-points) to 52 s (72 atoms, 12 k-points) on 16 vCPUs (AMD EPYC), summing to 6.4 min.", "UppASD, classical Heisenberg Monte Carlo temperature scan with the model's ground state and spin waves (8 spins and 32 couplings per cell, supercells of some thousands of spins): 33 s on 16 vCPUs (Intel Xeon).", "Together these used 1.9 vCPU-hours."]}}